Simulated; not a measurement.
{"series": "Knocking Hf, kicked with any ligands of its own, off bare amorphous HfO₂, along the normal, after a modification (added HCl)", "what_changes": "the coverage, and with it the site", "about": "These values are gathered from the members' own records, and the series may have further members that aren't given here. A pair of members is compared in the methods that have both. The methods disagree on it if two put it in opposite orders, each by more than any stated margin, and it's otherwise too close to tell if one is within that margin. Signs are counted likewise. A percentage is null where the mean size is within the margin. Agreement between methods doesn't show that they're right.", "quantities": [{"quantity": "the least kick that takes it off, in eV", "methods_and_checks": ["Molecular dynamics in r²SCAN in VASP, on few k-points, with each threshold found to within 3%. Where surfaces are compared, each has one site, chosen for its few bonds to the host, and beside a foreign atom if any is. It needn't be the easiest site. A group's atoms all get the same velocity, and the threshold for a recoil of just one of them could be quite different. A sample was searched again in other functionals. Three thresholds in r²SCAN were checked against electron-beam damage. A threshold's largest part is the energy to free an atom, which was checked by 24 elements' cohesive energies, without zero-point or spin–orbit terms. In r²SCAN those are a mean of 0.36 eV (6%) off, and the differences between elements 0.51 eV (25%), of which 94% have the right sign. The three thresholds meet the marks that were set beforehand, and those differences miss theirs, of 20%. Neither check has a surface of this sort, so it's unchecked."], "members": [{"member": "none: Hf from atom 83, with 5 bonds to O", "note": "HfO₂ leaves. After a weaker kick it comes back while moving fast sideways, and might then bounce off. Its own record lists doubts.", "r²SCAN": 19.0}, {"member": "1 in the cell, or 0.8 per nm²: HfCl from atom 92, with 5 bonds to O", "note": "HfClO₂ leaves. Its own record lists doubts.", "r²SCAN": 24.7}, {"member": "3 in the cell, or 2.5 per nm²: Hf from atom 63, with 7 bonds to Cl and O", "note": "HfClO(OH) leaves. Its own record lists doubts.", "r²SCAN": 18.6}, {"member": "6 in the cell, or 5.0 per nm²: HfCl from atom 63, with 5 bonds to Cl and O", "note": "HfCl₃(OH) leaves. Its own record lists doubts.", "r²SCAN": 9.66}, {"member": "9 in the cell, or 7.5 per nm²: HfCl₂ from atom 63, with 4 bonds to Cl", "note": "HfCl₄ leaves. Its own record lists doubts.", "r²SCAN": 3.93}]}, {"quantity": "the frozen removal energy, in eV", "methods_and_checks": ["In VASP, on few k-points. The energy to take the kicked atoms far away with every atom frozen, theirs and the slab's, as single points on the r²SCAN structure. The slab and the free atoms are each neutral, and each the lowest that a few starting spins led to. The other methods start from r²SCAN's electronic states, and only rVV10 has long-range dispersion. Nothing relaxes, so it's more than a desorption energy. It can't be measured."], "members": [{"member": "none: Hf from atom 83, with 5 bonds to O", "note": "Its own record lists doubts.", "r²SCAN": 23.36, "r²SCAN+rVV10": 23.67, "PBEsol": 23.52, "RPBE": 21.24, "HSE06": 23.29}, {"member": "1 in the cell, or 0.8 per nm²: HfCl from atom 92, with 5 bonds to O", "note": "Its own record lists doubts.", "r²SCAN": 19.6, "r²SCAN+rVV10": 20.0, "PBEsol": 19.33, "RPBE": 17.3, "HSE06": 19.62}, {"member": "3 in the cell, or 2.5 per nm²: Hf from atom 63, with 7 bonds to Cl and O", "note": "Its own record lists doubts.", "r²SCAN": 23.51, "r²SCAN+rVV10": 23.82, "PBEsol": 23.58, "RPBE": 21.19, "HSE06": 23.67}, {"member": "6 in the cell, or 5.0 per nm²: HfCl from atom 63, with 5 bonds to Cl and O", "note": "Its own record lists doubts.", "r²SCAN": 18.09, "r²SCAN+rVV10": 18.43, "PBEsol": 17.96, "RPBE": 16.04, "HSE06": 18.07}, {"member": "9 in the cell, or 7.5 per nm²: HfCl₂ from atom 63, with 4 bonds to Cl", "note": "Its own record lists doubts.", "r²SCAN": 11.26, "r²SCAN+rVV10": 11.64, "PBEsol": 11.12, "RPBE": 9.6, "HSE06": 11.41}], "agreement": {"margin": 0.1, "all methods": {"on_each_member's_sign": {"agree": 5, "disagree": 0}, "on_each_pair's_order": {"agree": 9, "disagree": 0, "too_close_to_tell": 1}}, "r²SCAN+rVV10 against r²SCAN": {"on_each_member's_sign": {"agree": 5, "disagree": 0}, "on_each_pair's_order": {"agree": 10, "disagree": 0}, "mean_difference": 0.348, "mean_absolute_difference_as_percent_of_the_mean_size": 1.8, "mean_absolute_difference_in_changes_between_members_as_percent_of_their_mean_size": 0.8}, "PBEsol against r²SCAN": {"on_each_member's_sign": {"agree": 5, "disagree": 0}, "on_each_pair's_order": {"agree": 9, "disagree": 0, "too_close_to_tell": 1}, "mean_difference": -0.062, "mean_absolute_difference_as_percent_of_the_mean_size": 0.8, "mean_absolute_difference_in_changes_between_members_as_percent_of_their_mean_size": 3.6}, "RPBE against r²SCAN": {"on_each_member's_sign": {"agree": 5, "disagree": 0}, "on_each_pair's_order": {"agree": 9, "disagree": 0, "too_close_to_tell": 1}, "mean_difference": -2.09, "mean_absolute_difference_as_percent_of_the_mean_size": 10.9, "mean_absolute_difference_in_changes_between_members_as_percent_of_their_mean_size": 5.3}, "HSE06 against r²SCAN": {"on_each_member's_sign": {"agree": 5, "disagree": 0}, "on_each_pair's_order": {"agree": 10, "disagree": 0}, "mean_difference": 0.048, "mean_absolute_difference_as_percent_of_the_mean_size": 0.4, "mean_absolute_difference_in_changes_between_members_as_percent_of_their_mean_size": 2.1}}}]}